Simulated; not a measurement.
{"formula": "Mo5C2", "space_group": "C2/c", "property": "relaxed structure and formation energy", "method": {"name": "r²SCAN", "program": "dft", "known_error": "On alloys and other crystals with few anions or none in our tests, it missed measured formation enthalpies by 0.05 eV per atom and volumes by 1.5% on average. Its competing phases and elements may have used any of our builds. Put on one zero, their energies agreed within 0.13 meV per atom in nine of ten, but about one magnetic run in fifty ended in another state."}, "notes": ["A learned potential took the relaxation's first steps, and DFT finished it. No distortion of lower symmetry was looked for, except any that an order of spins or orbitals brings, so the crystal may be unstable against one.", "The hull is built from a list of measured and predicted phases of these elements, in the same method. Most of those were relaxed by a learned potential and then loosely by DFT, which in a few left the potential's cell as it was.", "In our tests the cohesive energies of 22 transition metals missed by 0.4 eV per atom on average, and a compound carries its elements' errors in proportion.", "The states at the Fermi level are averaged over about 0.1 eV.", "A label such as Mo1 counts that element's sites, in the structure's order.", "The formation energy is relative to bcc Mo and graphite.", "Our list of phases has no other structure of this formula, so none was compared."], "structure": {"cell": {"a": 13.029, "b": 5.188, "c": 5.544, "beta": 104.67}, "sites": [["Mo", "4e", 0, 0.0795, 0.25], ["Mo", "8f", 0.097, 0.4077, 0.9325], ["Mo", "8f", 0.1978, 0.0915, 0.6526], ["C", "8f", 0.149, 0.2528, 0.2929]], "relaxed_in": "r²SCAN", "before_relaxation": {"source": "a calculated one from the Alexandria database", "space_group": "C2/c", "cell": {"a": 13.09, "b": 5.214, "c": 5.577, "beta": 104.52}, "sites": [["Mo", "4e", 0, 0.0785, 0.25], ["Mo", "8f", 0.0968, 0.4088, 0.9342], ["Mo", "8f", 0.1981, 0.0896, 0.6515], ["C", "8f", 0.1487, 0.253, 0.2928]]}}, "values": {"formation_energy_eV_per_atom": -0.062, "energy_above_hull_meV_per_atom": 51, "cohesive_energy_eV_per_atom": 6.26, "band_gap_eV": 0.0, "states_at_fermi_level_per_eV_per_atom": 0.6, "unenhanced_sommerfeld_coefficient_mJ_per_K2_per_mol_of_atoms": 1.41, "density_g_per_cm3": 9.23, "volume_Å3_per_atom": 12.95, "magnetic_order": "none", "dimensions_of_bonding": 3, "is_polar": false, "nearest_neighbours_Å": {"Mo–C": 2.1}, "neighbours": {"Mo1": "2 C at 2.10 Å (129° apart) and 12 Mo at 2.89 to 3.01 Å", "Mo2": "2 C at 2.10 Å (128° apart) and 12 Mo at 2.80 to 3.05 Å", "Mo3": "3 C (1 at 2.10 and 2 at 2.11 Å) and 12 Mo at 2.80 to 3.05 Å", "C": "6 Mo (4 at 2.10 and 2 at 2.11 Å) [CMo₆ octahedron]"}, "lowest_mixture_of_other_formulas": [{"formula": "Mo2C", "space_group": "Pbcn", "share_of_atoms": 0.857, "formation_energy_eV_per_atom": -0.132, "structure_is_from": "the Materials Project"}, {"formula": "Mo", "share_of_atoms": 0.143}], "energy_above_that_mixture_meV_per_atom": 51}, "notes_on_the_results": {"notes": ["Through their 2 C, Mo1 and Mo2 each share corners with 10 Mo (Mo–C–Mo 87 to 179°). Through its 3 C, Mo3 shares an edge with 1 Mo, and corners with 13 Mo (Mo–C–Mo 87 to 179°).", "The relaxed crystal is itself among the listed phases, one from Alexandria.", "No lower state came from starting with parallel spins."]}, "run_times": {"relaxation_and_ground_state": ["The learned potential PET-MAD, first guess at the structure, which DFT may not use (14 atoms): 34 s on 4 vCPUs (Intel Xeon).", "r²SCAN single point, 2 runs (14 atoms): 15 s (200 k-points, light settings) and 17 s (60 k-points, spin-polarised) on 4 vCPUs (AMD EPYC).", "r²SCAN single point, 3 runs (14 atoms): from 9 s (200 k-points, spin-polarised, light settings) to 14 s (540 k-points) on 16 vCPUs (AMD EPYC), summing to 33 s.", "r²SCAN relaxation (14 atoms, 243 k-points, 6 steps): 19 s on 16 vCPUs (AMD EPYC).", "r²SCAN single point with band energies (14 atoms, 240 k-points, bands at 346 k-points): 19 s on 16 vCPUs (AMD EPYC).", "Together these used 23 vCPU-minutes."]}}